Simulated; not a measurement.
{"material": "amorphous Al₁O₀.₆N₀.₆ on Si", "family": "amorphous insulators on silicon, germanium and other cubic channels", "design": {"channel": "Si", "host": "Al", "guest": null, "share": 0.1, "nitrogen": 0.5}, "what": "one periodic stack of amorphous Al₁O₀.₆N₀.₆ and Si(001), with two interfaces", "formula": "Al71N49O49Si88", "method": "A stack is periodic, with two abrupt interfaces on Si(001), and has no native oxide, interlayer, hydrogen or fixed charge. The insulator has just enough extra anions to take the electrons of the faces' cut bonds. The insulator was melted and quenched between the faces by the learned potential PET-MAD, with every mass set to 25 u, under restraints that keep the channel whole, its back bonds free of anions, the anions apart and the film unpolarised. Then r²SCAN relaxed it for up to about eight steps at one k-point, with the channel's inner planes held, and lined up the two sides by the potentials at their atoms. The insulator's edges are medians over 6 cells of the glass alone, which PET-MAD quenched and r²SCAN relaxed. They are from PBE0 with 1/ε∞ of exact exchange, in one snapshot of PET-MAD's zero-point and 300 K vibrations. The channel's edges are HSE06's at r²SCAN's lattice, with the valence edge raised as spin–orbit coupling raises r²SCAN's. The code is our DFT code, but for the channel's lattice and spin–orbit shift and the glass's ε∞, which are VASP's.", "check_against_measurements": {"summary": "This method failed its check, against internal photoemission from one group on 12 channels and photoemission from seven groups on silicon. Between channels, a change in the insulator's conduction edge over the channel's valence edge was 0.68 eV off (root mean square), where 0.5 was allowed and predicting no change gives 0.70. A change of insulator was 0.69 eV off for electrons, against 0.64, and 0.87 for holes, against 0.92. Without silica, both were about twice as far off as predicting no change. Against internal photoemission, the conduction edges of insulators other than silica lay 0.5 eV too low on silicon, on average, and 0.5 eV too high on germanium. Barriers for holes were 0.7 eV too high on average, and Al₂O₃'s and HfO₂'s on silicon 0.9 to 2.3 eV too high. Nine of the alloy channels weren't compared, SiGe among them. The channel's gap, which the barrier for electrons subtracts, is unchecked, as are the density, the permittivity and the bonds.", "properties": {}}, "caveats": ["The potential feels no long-range field, and it sets where the ions near the interface end up, and so the interface's dipole. Melting eight pairs again in r²SCAN moved their mean barriers by up to 0.7 eV, and the standard errors leave that out.", "A stack has a gap if r²SCAN gives it over 0.3 eV at its one k-point. The others are averaged in, and the mean is unsound if they are the majority.", "By our own rule, a cell is partly crystallised if its cations' strongest Bragg peak is over half a perfect crystal's. Glassy ones have 0.15 to 0.4 of it, and some lie between.", "The hybrid's gaps of these glasses can miss those of real films by about 2 eV either way. Silica's is 9.9 eV against a measured 8.9 (Afanas'ev and Stesmans, 2000)."], "why_null": "On silicon, melts by this potential put the conduction edges of Al₂O₃, AlN and ZrO₂ 0.9 to 1.7 eV below those from internal photoemission, so such melts' barriers are left null where the cations are mostly Al or mostly Zr.", "against_photoemission": "This very pair wasn't compared. In the check's Al₂O₃ on Si, the insulator's conduction edge over the channel's valence edge is 1.37 eV below the median of 4 series of measurements (whose values span 0.6 eV), and the barrier for holes is 1.87 eV above the median of 6 series of measurements (whose values span 1.0 eV). In the check's AlN on Si, the insulator's conduction edge over the channel's valence edge is 1.70 eV below one group's measured value, and the barrier for holes is 0.53 eV below what follows from that group's gap of the insulator. Nitrogen moves the valence edge, and this design may miss by another amount.", "this_stack": {"electron_barrier_ev": null, "hole_barrier_ev": null, "r2scan_gap_at_one_k_point_ev": 0.426}, "mean_of_all_stacks": {"electron_barrier_ev": null, "hole_barrier_ev": null, "percent_with_a_gap": 70.0}, "partly_crystallised": false, "strongest_bragg_peak_of_the_cations": 0.159, "mean_atom_of_the_channel_faces": {"bonds_to_insulator_anions": 1.938, "bonds_to_insulator_cations": 0.375, "bonds_along_the_face": 0.0, "share_with_under_four_bonds": 0.0}, "largest_force_left_ev_angstrom": 0.068, "quench_ps": 13.8, "structure_from_learned_potential": {"lattice_angstrom": [[10.88, 0.0, 0.0], [0.0, 10.88, 0.0], [0.0, 0.0, 31.347]], "sites_fractional": [["Si", 0.0344, 0.0155, 0.4423], ["Si", 0.2212, 0.2378, 0.4387], ["Si", 0.0125, 0.5351, 0.4322], ["Si", 0.2288, 0.7366, 0.442], ["Si", 0.5089, 0.0087, 0.4344], ["Si", 0.7222, 0.2308, 0.4308], ["Si", 0.525, 0.5284, 0.4396], ["Si", 0.7221, 0.7524, 0.4305], ["Si", 0.1187, 0.3784, 0.3922], ["Si", 0.3656, 0.1266, 0.3936], ["Si", 0.1306, 0.8759, 0.3934], ["Si", 0.3695, 0.6263, 0.3953], ["Si", 0.6234, 0.3845, 0.391], ["Si", 0.8812, 0.1187, 0.3951], ["Si", 0.6156, 0.8827, 0.3855], ["Si", 0.8711, 0.64, 0.3897], ["Si", 0.9964, 0.2498, 0.3489], ["Si", 0.2495, 0.0009, 0.348], ["Si", 0.0032, 0.7576, 0.3476], ["Si", 0.251, 0.4991, 0.3491], ["Si", 0.4964, 0.2509, 0.3494], ["Si", 0.7545, 0.0032, 0.3473], ["Si", 0.4922, 0.7467, 0.3474], ["Si", 0.752, 0.5043, 0.3474], ["Si", 0.125, 0.125, 0.3037], ["Si", 0.375, 0.375, 0.3037], ["Si", 0.125, 0.625, 0.3037], ["Si", 0.375, 0.875, 0.3037], ["Si", 0.625, 0.125, 0.3037], ["Si", 0.875, 0.375, 0.3037], ["Si", 0.625, 0.625, 0.3037], ["Si", 0.875, 0.875, 0.3037], ["Si", 0.0, 0.0, 0.2603], ["Si", 0.25, 0.25, 0.2603], ["Si", 0.0, 0.5, 0.2603], ["Si", 0.25, 0.75, 0.2603], ["Si", 0.5, 0.0, 0.2603], ["Si", 0.75, 0.25, 0.2603], ["Si", 0.5, 0.5, 0.2603], ["Si", 0.75, 0.75, 0.2603], ["Si", 0.125, 0.375, 0.2169], ["Si", 0.375, 0.125, 0.2169], ["Si", 0.125, 0.875, 0.2169], ["Si", 0.375, 0.625, 0.2169], ["Si", 0.625, 0.375, 0.2169], ["Si", 0.875, 0.125, 0.2169], ["Si", 0.625, 0.875, 0.2169], ["Si", 0.875, 0.625, 0.2169], ["Si", 0.0, 0.25, 0.1735], ["Si", 0.25, 0.0, 0.1735], ["Si", 0.0, 0.75, 0.1735], ["Si", 0.25, 0.5, 0.1735], ["Si", 0.5, 0.25, 0.1735], ["Si", 0.75, 0.0, 0.1735], ["Si", 0.5, 0.75, 0.1735], ["Si", 0.75, 0.5, 0.1735], ["Si", 0.125, 0.125, 0.1301], ["Si", 0.375, 0.375, 0.1301], ["Si", 0.125, 0.625, 0.1301], ["Si", 0.375, 0.875, 0.1301], ["Si", 0.625, 0.125, 0.1301], ["Si", 0.875, 0.375, 0.1301], ["Si", 0.625, 0.625, 0.1301], ["Si", 0.875, 0.875, 0.1301], ["Si", 0.003, 0.9989, 0.0854], ["Si", 0.256, 0.2474, 0.0844], ["Si", 0.0023, 0.4989, 0.0854], ["Si", 0.2507, 0.7502, 0.0863], ["Si", 0.4997, 0.9995, 0.089], ["Si", 0.7452, 0.2555, 0.0875], ["Si", 0.5045, 0.4945, 0.0836], ["Si", 0.7558, 0.7455, 0.0867], ["Si", 0.1299, 0.3742, 0.0412], ["Si", 0.3899, 0.1217, 0.0416], ["Si", 0.1261, 0.8705, 0.04], ["Si", 0.3839, 0.6316, 0.0432], ["Si", 0.629, 0.3667, 0.0362], ["Si", 0.8745, 0.134, 0.0473], ["Si", 0.6283, 0.8765, 0.0489], ["Si", 0.8776, 0.6236, 0.04], ["Si", 0.9713, 0.2753, 0.0012], ["Si", 0.276, 0.9794, 0.0007], ["Si", 0.0221, 0.725, 0.9942], ["Si", 0.246, 0.5194, 0.0016], ["Si", 0.5483, 0.1976, 0.9916], ["Si", 0.747, 0.006, 0.0075], ["Si", 0.5004, 0.7749, 0.0007], ["Si", 0.7709, 0.4847, 0.9942], ["O", 0.0483, 0.1869, 0.7858], ["O", 0.0824, 0.2753, 0.7107], ["O", 0.781, 0.2649, 0.7738], ["Al", 0.2423, 0.5918, 0.5591], ["Al", 0.677, 0.4118, 0.6833], ["O", 0.6274, 0.7392, 0.5255], ["O", 0.4478, 0.7475, 0.8168], ["Al", 0.9411, 0.7294, 0.5948], ["O", 0.382, 0.1504, 0.7064], ["Al", 0.0616, 0.5737, 0.7468], ["Al", 0.6729, 0.606, 0.6343], ["Al", 0.2055, 0.2105, 0.8566], ["Al", 0.9385, 0.0994, 0.8646], ["N", 0.3964, 0.9813, 0.8838], ["Al", 0.5895, 0.1868, 0.4976], ["Al", 0.6325, 0.8999, 0.512], ["O", 0.097, 0.5774, 0.8826], ["O", 0.5104, 0.3681, 0.6136], ["Al", 0.8088, 0.3843, 0.8831], ["N", 0.4878, 0.9224, 0.48], ["N", 0.7736, 0.4491, 0.6372], ["Al", 0.6937, 0.8744, 0.6034], ["N", 0.2373, 0.0307, 0.9516], ["N", 0.842, 0.0045, 0.8995], ["Al", 0.3885, 0.7159, 0.6073], ["O", 0.1973, 0.3634, 0.8306], ["N", 0.4731, 0.2388, 0.9453], ["N", 0.0683, 0.3511, 0.6125], ["N", 0.9282, 0.681, 0.7459], ["N", 0.8766, 0.2558, 0.8517], ["Al", 0.3831, 0.8929, 0.8294], ["N", 0.9533, 0.7481, 0.8358], ["N", 0.5928, 0.1451, 0.4416], ["O", 0.2937, 0.3401, 0.7579], ["Al", 0.1396, 0.6364, 0.655], ["Al", 0.9071, 0.9725, 0.6008], ["Al", 0.9223, 0.3014, 0.7982], ["Al", 0.1277, 0.1442, 0.9317], ["Al", 0.1834, 0.8608, 0.5692], ["N", 0.7608, 0.9914, 0.6428], ["N", 0.2625, 0.7834, 0.9127], ["Al", 0.4566, 0.024, 0.7283], ["Al", 0.5587, 0.5293, 0.7495], ["N", 0.9872, 0.9728, 0.4921], ["Al", 0.8265, 0.8766, 0.8518], ["O", 0.3055, 0.4096, 0.5606], ["O", 0.6342, 0.0628, 0.734], ["O", 0.8685, 0.5271, 0.8626], ["Al", 0.9273, 0.4532, 0.6101], ["Al", 0.6614, 0.6718, 0.921], ["O", 0.0828, 0.8879, 0.7717], ["O", 0.7129, 0.2464, 0.688], ["O", 0.5621, 0.2229, 0.7921], ["N", 0.0385, 0.8716, 0.6029], ["Al", 0.1552, 0.9041, 0.648], ["Al", 0.6457, 0.235, 0.7414], ["Al", 0.0385, 0.6274, 0.5112], ["N", 0.1485, 0.0826, 0.6522], ["O", 0.0067, 0.5993, 0.62], ["N", 0.013, 0.4442, 0.7849], ["O", 0.1483, 0.7248, 0.5424], ["N", 0.2935, 0.8582, 0.6164], ["Al", 0.3668, 0.3546, 0.8144], ["Al", 0.7659, 0.1675, 0.643], ["O", 0.8383, 0.9044, 0.986], ["O", 0.5199, 0.6909, 0.6414], ["O", 0.6719, 0.0638, 0.5157], ["N", 0.2992, 0.3349, 0.6622], ["O", 0.1159, 0.5179, 0.6955], ["O", 0.4433, 0.658, 0.7349], ["O", 0.75, 0.2826, 0.4837], ["N", 0.1303, 0.1288, 0.4602], ["Al", 0.1364, 0.3745, 0.6677], ["Al", 0.1092, 0.779, 0.8123], ["N", 0.54, 0.7498, 0.9494], ["N", 0.631, 0.5444, 0.5716], ["Al", 0.3292, 0.1058, 0.5533], ["O", 0.3076, 0.4798, 0.9568], ["O", 0.9642, 0.0104, 0.7227], ["N", 0.4884, 0.4866, 0.4901], ["O", 0.543, 0.9016, 0.5882], ["Al", 0.3576, 0.4308, 0.6177], ["Al", 0.3005, 0.1628, 0.6549], ["N", 0.3974, 0.1121, 0.6098], ["Al", 0.135, 0.3159, 0.7644], ["N", 0.9992, 0.7498, 0.9398], ["O", 0.0045, 0.1993, 0.9586], ["Al", 0.5331, 0.7434, 0.6968], ["Al", 0.3558, 0.3616, 0.9248], ["O", 0.5901, 0.6263, 0.8716], ["Al", 0.3908, 0.365, 0.5123], ["N", 0.4413, 0.3852, 0.8757], ["Al", 0.7772, 0.1013, 0.5554], ["O", 0.1132, 0.5053, 0.5382], ["Al", 0.0456, 0.1814, 0.6095], ["N", 0.7001, 0.6133, 0.7874], ["O", 0.0164, 0.2877, 0.5156], ["Al", 0.525, 0.6079, 0.5312], ["Al", 0.1218, 0.5104, 0.831], ["O", 0.2232, 0.8752, 0.8347], ["N", 0.7912, 0.9243, 0.5583], ["O", 0.7616, 0.8437, 0.4712], ["O", 0.1801, 0.1789, 0.5562], ["Al", 0.1542, 0.6721, 0.9249], ["N", 0.1057, 0.6419, 0.4564], ["O", 0.7263, 0.5429, 0.9486], ["Al", 0.0486, 0.1228, 0.5177], ["Al", 0.6296, 0.9268, 0.7733], ["Al", 0.3587, 0.8302, 0.5036], ["N", 0.6148, 0.1437, 0.867], ["N", 0.1163, 0.7809, 0.6846], ["O", 0.8469, 0.4201, 0.559], ["Al", 0.4881, 0.1123, 0.8277], ["Al", 0.7015, 0.2409, 0.8261], ["N", 0.4672, 0.9811, 0.7866], ["N", 0.2759, 0.5861, 0.6195], ["N", 0.6571, 0.0907, 0.9726], ["Al", 0.7596, 0.6776, 0.7344], ["Al", 0.93, 0.6646, 0.8882], ["Al", 0.3911, 0.3179, 0.7131], ["Al", 0.0269, 0.1295, 0.6912], ["O", 0.8935, 0.007, 0.8176], ["Al", 0.1347, 0.3498, 0.5531], ["N", 0.2472, 0.2447, 0.9111], ["Al", 0.3607, 0.6371, 0.7845], ["O", 0.6842, 0.8627, 0.8214], ["N", 0.4926, 0.9204, 0.6822], ["O", 0.342, 0.1882, 0.826], ["N", 0.7856, 0.761, 0.8978], ["O", 0.8857, 0.3901, 0.984], ["N", 0.4587, 0.2172, 0.5324], ["N", 0.6618, 0.5849, 0.6981], ["N", 0.4524, 0.4986, 0.7982], ["Al", 0.8679, 0.8674, 0.9338], ["Al", 0.2169, 0.9352, 0.89], ["Al", 0.3659, 0.1167, 0.9227], ["O", 0.1392, 0.6185, 0.9815], ["Al", 0.4349, 0.9513, 0.6261], ["O", 0.9258, 0.1766, 0.6513], ["Al", 0.8809, 0.8594, 0.5122], ["O", 0.2781, 0.955, 0.5345], ["Al", 0.7447, 0.6629, 0.5549], ["Al", 0.5715, 0.2889, 0.897], ["N", 0.6763, 0.8248, 0.728], ["Al", 0.5192, 0.2185, 0.5905], ["Al", 0.4107, 0.8387, 0.9268], ["N", 0.944, 0.1136, 0.5695], ["Al", 0.5397, 0.4899, 0.8481], ["O", 0.931, 0.4941, 0.4752], ["Al", 0.6684, 0.9534, 0.6899], ["Al", 0.6954, 0.3957, 0.588], ["O", 0.7262, 0.2899, 0.9212], ["O", 0.277, 0.3218, 0.4769], ["N", 0.1044, 0.0774, 0.8755], ["N", 0.3838, 0.691, 0.5459], ["Al", 0.8657, 0.6166, 0.8071], ["N", 0.6911, 0.2147, 0.5901], ["O", 0.3929, 0.8842, 0.9861], ["N", 0.7735, 0.7264, 0.6118], ["O", 0.6699, 0.3899, 0.8503], ["Al", 0.0028, 0.0274, 0.7779], ["Al", 0.7179, 0.1141, 0.916], ["N", 0.9028, 0.7, 0.5353], ["Al", 0.6115, 0.7139, 0.8247], ["O", 0.6307, 0.6386, 0.4445], ["Al", 0.8817, 0.3703, 0.5068], ["Al", 0.0119, 0.8249, 0.7255], ["N", 0.5481, 0.3737, 0.7218], ["N", 0.1857, 0.6317, 0.7907]]}, "structure_after_r2scan": {"lattice_angstrom": [[10.88, 0.0, 0.0], [0.0, 10.88, 0.0], [0.0, 0.0, 31.347]], "sites_fractional": [["Si", 0.0365, 0.015, 0.4426], ["Si", 0.222, 0.2393, 0.439], ["Si", 0.0143, 0.5355, 0.4324], ["Si", 0.232, 0.736, 0.4427], ["Si", 0.5119, 0.0085, 0.4353], ["Si", 0.7243, 0.2308, 0.4318], ["Si", 0.5273, 0.5276, 0.4397], ["Si", 0.7233, 0.7516, 0.4307], ["Si", 0.1194, 0.3788, 0.392], ["Si", 0.3671, 0.127, 0.3939], ["Si", 0.1325, 0.8748, 0.3933], ["Si", 0.3704, 0.6263, 0.395], ["Si", 0.6249, 0.3841, 0.391], ["Si", 0.8823, 0.1185, 0.3952], ["Si", 0.6167, 0.8822, 0.3855], ["Si", 0.8722, 0.6398, 0.3895], ["Si", 0.9973, 0.2495, 0.349], ["Si", 0.2506, 0.0012, 0.3484], ["Si", 0.0043, 0.7577, 0.3478], ["Si", 0.2514, 0.4997, 0.3492], ["Si", 0.4973, 0.251, 0.3496], ["Si", 0.7546, 0.0034, 0.3478], ["Si", 0.493, 0.7464, 0.3476], ["Si", 0.7525, 0.5043, 0.3476], ["Si", 0.125, 0.125, 0.3037], ["Si", 0.375, 0.375, 0.3037], ["Si", 0.125, 0.625, 0.3037], ["Si", 0.375, 0.875, 0.3037], ["Si", 0.625, 0.125, 0.3037], ["Si", 0.875, 0.375, 0.3037], ["Si", 0.625, 0.625, 0.3037], ["Si", 0.875, 0.875, 0.3037], ["Si", 0.0, 0.0, 0.2603], ["Si", 0.25, 0.25, 0.2603], ["Si", 0.0, 0.5, 0.2603], ["Si", 0.25, 0.75, 0.2603], ["Si", 0.5, 0.0, 0.2603], ["Si", 0.75, 0.25, 0.2603], ["Si", 0.5, 0.5, 0.2603], ["Si", 0.75, 0.75, 0.2603], ["Si", 0.125, 0.375, 0.2169], ["Si", 0.375, 0.125, 0.2169], ["Si", 0.125, 0.875, 0.2169], ["Si", 0.375, 0.625, 0.2169], ["Si", 0.625, 0.375, 0.2169], ["Si", 0.875, 0.125, 0.2169], ["Si", 0.625, 0.875, 0.2169], ["Si", 0.875, 0.625, 0.2169], ["Si", 0.0, 0.25, 0.1735], ["Si", 0.25, 0.0, 0.1735], ["Si", 0.0, 0.75, 0.1735], ["Si", 0.25, 0.5, 0.1735], ["Si", 0.5, 0.25, 0.1735], ["Si", 0.75, 0.0, 0.1735], ["Si", 0.5, 0.75, 0.1735], ["Si", 0.75, 0.5, 0.1735], ["Si", 0.125, 0.125, 0.1301], ["Si", 0.375, 0.375, 0.1301], ["Si", 0.125, 0.625, 0.1301], ["Si", 0.375, 0.875, 0.1301], ["Si", 0.625, 0.125, 0.1301], ["Si", 0.875, 0.375, 0.1301], ["Si", 0.625, 0.625, 0.1301], ["Si", 0.875, 0.875, 0.1301], ["Si", 0.0038, 0.997, 0.0856], ["Si", 0.2567, 0.2453, 0.0847], ["Si", 0.0024, 0.4975, 0.0856], ["Si", 0.2517, 0.7479, 0.0865], ["Si", 0.4997, 0.998, 0.0891], ["Si", 0.7469, 0.2532, 0.0873], ["Si", 0.5054, 0.492, 0.0839], ["Si", 0.7562, 0.7443, 0.0869], ["Si", 0.1278, 0.369, 0.0417], ["Si", 0.3875, 0.1172, 0.0411], ["Si", 0.1244, 0.8654, 0.0401], ["Si", 0.3831, 0.6264, 0.0433], ["Si", 0.6266, 0.3616, 0.036], ["Si", 0.8738, 0.1285, 0.047], ["Si", 0.626, 0.872, 0.049], ["Si", 0.8759, 0.6198, 0.0401], ["Si", 0.9704, 0.2697, 0.0013], ["Si", 0.2746, 0.9719, 0.0011], ["Si", 0.0224, 0.7171, 0.9949], ["Si", 0.2452, 0.5119, 0.0024], ["Si", 0.5467, 0.191, 0.9916], ["Si", 0.7455, 0.0, 0.0078], ["Si", 0.4983, 0.7691, 0.001], ["Si", 0.7701, 0.4789, 0.9952], ["O", 0.051, 0.177, 0.7854], ["O", 0.0859, 0.2684, 0.7106], ["O", 0.7834, 0.2565, 0.7729], ["Al", 0.2464, 0.5888, 0.5591], ["Al", 0.6729, 0.4059, 0.6818], ["O", 0.6309, 0.7374, 0.5263], ["O", 0.447, 0.74, 0.8176], ["Al", 0.9454, 0.7263, 0.5946], ["O", 0.384, 0.1441, 0.7067], ["Al", 0.0628, 0.5646, 0.7473], ["Al", 0.6757, 0.602, 0.6335], ["Al", 0.2068, 0.2011, 0.8567], ["Al", 0.9386, 0.0911, 0.8641], ["N", 0.3958, 0.9709, 0.8846], ["Al", 0.5915, 0.1848, 0.4984], ["Al", 0.6364, 0.8984, 0.513], ["O", 0.0949, 0.5685, 0.8828], ["O", 0.5137, 0.3657, 0.6158], ["Al", 0.8092, 0.3763, 0.8814], ["N", 0.4911, 0.923, 0.481], ["N", 0.777, 0.4454, 0.6375], ["Al", 0.6976, 0.8711, 0.6026], ["N", 0.2353, 0.0222, 0.9519], ["N", 0.8418, 0.9966, 0.8991], ["Al", 0.3903, 0.7123, 0.6076], ["O", 0.1991, 0.3555, 0.8316], ["N", 0.4728, 0.2305, 0.9449], ["N", 0.0724, 0.3477, 0.6129], ["N", 0.9289, 0.6726, 0.7465], ["N", 0.8779, 0.2477, 0.8507], ["Al", 0.3836, 0.8857, 0.8298], ["N", 0.953, 0.7434, 0.8365], ["N", 0.5972, 0.1433, 0.4423], ["O", 0.2958, 0.3318, 0.7586], ["Al", 0.1418, 0.6317, 0.655], ["Al", 0.9097, 0.9699, 0.6005], ["Al", 0.9247, 0.2923, 0.7971], ["Al", 0.1273, 0.1368, 0.9317], ["Al", 0.1873, 0.8582, 0.5692], ["N", 0.7636, 0.9878, 0.6421], ["N", 0.2604, 0.7749, 0.9132], ["Al", 0.4592, 0.0172, 0.7283], ["Al", 0.5598, 0.5244, 0.7499], ["N", 0.9907, 0.971, 0.4923], ["Al", 0.8259, 0.8699, 0.8523], ["O", 0.31, 0.4088, 0.5612], ["O", 0.636, 0.0562, 0.7341], ["O", 0.8682, 0.5202, 0.8613], ["Al", 0.9313, 0.4499, 0.6106], ["Al", 0.6609, 0.6648, 0.9213], ["O", 0.0818, 0.8797, 0.7718], ["O", 0.7093, 0.2406, 0.6867], ["O", 0.5649, 0.2151, 0.7917], ["N", 0.0415, 0.8692, 0.6027], ["Al", 0.1572, 0.9002, 0.6479], ["Al", 0.6469, 0.229, 0.7408], ["Al", 0.0426, 0.6252, 0.5116], ["N", 0.1514, 0.0784, 0.6521], ["O", 0.0092, 0.5961, 0.6202], ["N", 0.0189, 0.4315, 0.7837], ["O", 0.1517, 0.7217, 0.543], ["N", 0.2967, 0.8552, 0.6166], ["Al", 0.3671, 0.3476, 0.8151], ["Al", 0.7689, 0.1637, 0.6424], ["O", 0.8362, 0.8988, 0.9859], ["O", 0.5224, 0.6874, 0.641], ["O", 0.6744, 0.0623, 0.5159], ["N", 0.3021, 0.3307, 0.6629], ["O", 0.1173, 0.5132, 0.6956], ["O", 0.4447, 0.6533, 0.7353], ["O", 0.7543, 0.2824, 0.484], ["N", 0.131, 0.1295, 0.4595], ["Al", 0.1391, 0.3693, 0.6683], ["Al", 0.1093, 0.7713, 0.8126], ["N", 0.539, 0.743, 0.9496], ["N", 0.6356, 0.5405, 0.5714], ["Al", 0.3331, 0.104, 0.5535], ["O", 0.3078, 0.4697, 0.958], ["O", 0.9665, 0.0034, 0.7219], ["N", 0.4918, 0.4847, 0.4902], ["O", 0.5474, 0.9007, 0.5876], ["Al", 0.3606, 0.4283, 0.6185], ["Al", 0.3037, 0.1587, 0.655], ["N", 0.402, 0.1098, 0.61], ["Al", 0.1378, 0.307, 0.7641], ["N", 0.998, 0.7417, 0.9404], ["O", 0.005, 0.1949, 0.9586], ["Al", 0.5364, 0.737, 0.6967], ["Al", 0.3555, 0.3531, 0.9247], ["O", 0.5912, 0.6175, 0.8716], ["Al", 0.3933, 0.3638, 0.5124], ["N", 0.4424, 0.3766, 0.8757], ["Al", 0.7818, 0.0995, 0.5546], ["O", 0.1175, 0.5026, 0.5383], ["Al", 0.0494, 0.1779, 0.6097], ["N", 0.6989, 0.6087, 0.7867], ["O", 0.0209, 0.2855, 0.5157], ["Al", 0.5287, 0.6057, 0.5315], ["Al", 0.1209, 0.5007, 0.831], ["O", 0.2237, 0.8674, 0.8347], ["N", 0.7945, 0.9228, 0.5578], ["O", 0.7637, 0.8415, 0.4714], ["O", 0.1837, 0.1769, 0.5568], ["Al", 0.152, 0.6635, 0.9251], ["N", 0.1095, 0.6401, 0.4565], ["O", 0.7251, 0.5373, 0.9497], ["Al", 0.052, 0.1209, 0.5178], ["Al", 0.6324, 0.9198, 0.7731], ["Al", 0.3623, 0.829, 0.5037], ["N", 0.6157, 0.135, 0.8667], ["N", 0.1183, 0.7766, 0.6844], ["O", 0.8534, 0.4186, 0.5591], ["Al", 0.4901, 0.1056, 0.8269], ["Al", 0.7033, 0.2311, 0.8254], ["N", 0.4689, 0.9729, 0.7867], ["N", 0.2784, 0.5829, 0.6201], ["N", 0.6563, 0.0849, 0.9729], ["Al", 0.7603, 0.6707, 0.7335], ["Al", 0.9293, 0.657, 0.8884], ["Al", 0.3931, 0.3121, 0.7138], ["Al", 0.0292, 0.1237, 0.691], ["O", 0.892, 0.9998, 0.817], ["Al", 0.1387, 0.3473, 0.5532], ["N", 0.2471, 0.2362, 0.911], ["Al", 0.3605, 0.6298, 0.7849], ["O", 0.6839, 0.8547, 0.8214], ["N", 0.4961, 0.9154, 0.6819], ["O", 0.344, 0.1803, 0.8263], ["N", 0.7854, 0.7539, 0.8979], ["O", 0.885, 0.3847, 0.9844], ["N", 0.4613, 0.2164, 0.5331], ["N", 0.6608, 0.5796, 0.6973], ["N", 0.4526, 0.492, 0.7985], ["Al", 0.8668, 0.8593, 0.9342], ["Al", 0.2152, 0.9262, 0.8904], ["Al", 0.3649, 0.1076, 0.9231], ["O", 0.1383, 0.6106, 0.9822], ["Al", 0.4389, 0.9482, 0.6257], ["O", 0.9282, 0.1731, 0.6516], ["Al", 0.8845, 0.8569, 0.5119], ["O", 0.281, 0.9534, 0.535], ["Al", 0.749, 0.6591, 0.5545], ["Al", 0.5717, 0.2801, 0.8967], ["N", 0.6804, 0.8198, 0.7274], ["Al", 0.5229, 0.2183, 0.591], ["Al", 0.4092, 0.8298, 0.9265], ["N", 0.9471, 0.1112, 0.5697], ["Al", 0.541, 0.4812, 0.8481], ["O", 0.9351, 0.4931, 0.4754], ["Al", 0.671, 0.9488, 0.6894], ["Al", 0.7028, 0.393, 0.5874], ["O", 0.7272, 0.2827, 0.9201], ["O", 0.2782, 0.3209, 0.4776], ["N", 0.1044, 0.069, 0.8754], ["N", 0.3874, 0.6891, 0.5464], ["Al", 0.8633, 0.6177, 0.8069], ["N", 0.6952, 0.2131, 0.5896], ["O", 0.3908, 0.8767, 0.9865], ["N", 0.7772, 0.723, 0.6113], ["O", 0.6709, 0.3808, 0.849], ["Al", 0.002, 0.019, 0.7774], ["Al", 0.7183, 0.1064, 0.916], ["N", 0.9067, 0.6986, 0.5353], ["Al", 0.6102, 0.7067, 0.825], ["O", 0.6316, 0.6386, 0.4448], ["Al", 0.8871, 0.3689, 0.5068], ["Al", 0.0129, 0.8173, 0.7253], ["N", 0.5496, 0.369, 0.7223], ["N", 0.1844, 0.6231, 0.7911]]}, "definitions": "The barrier for holes is the channel's valence edge less the insulator's, and that for electrons is the insulator's conduction edge less the channel's. By our own rule, the glass's valence edge passes over one filled level for every 20 anions, which in oxides usually puts it 0.2 to 0.7 eV under the highest, and with nitrogen can put it further. Its conduction edge passes over up to as many empty levels that are spread over fewer than ten atoms.", "run_times": ["r²SCAN and HSE06 on the channel's crystal in our DFT code (8 atoms): 26 s on 16 vCPUs (Intel Xeon).", "melt, quench and vibrations of the glass with PET-MAD, 6 runs (132 atoms): 2,852 to 2,933 s each on 4 vCPUs (AMD EPYC).", "r²SCAN relaxation of the glass in our DFT code, 6 runs (132 atoms): 133 to 817 s each on 16 vCPUs (AMD EPYC, Intel Xeon).", "levels of the glass in our DFT code, once with HSE06 and twice with dielectric-dependent PBE0, 6 runs (132 atoms): 118 to 254 s each on 16 vCPUs (AMD EPYC, Intel Xeon).", "melt and quench of the insulator on the channel with PET-MAD, 10 runs (257 atoms): 627 to 2,092 s each on 16 vCPUs (AMD EPYC, Intel Xeon).", "r²SCAN relaxation of the stack in our DFT code, 10 runs (257 atoms): 96 to 181 s each on 16 vCPUs (AMD EPYC, Intel Xeon)."]}